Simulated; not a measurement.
{"material": "amorphous Ni₈₂P₁₈", "nominal_atomic_percent": {"Ni": 82.0, "P": 18.0}, "how_its_cells_were_made": "The learned potential PET-MAD-S 1.6 cooled 6 melts of about 100 atoms (starting temperature 1400 to 1800 K) at 16 to 19 K/ps, with its pressure corrected to DFT's, to 45% of their starting temperature, and then to 300 K in a few ps. VASP, in r²SCAN at one k-point, with collinear spin from a ferromagnetic start, then relaxed each glass's atoms and volume at 0 K. So fast a quench leaves more disorder than a real glass has, and the composition may really crystallise or unmix.", "cell": "Number 4 of 6. One cell's values scatter about the glass's.", "atoms_in_the_cell": {"Ni": 82, "P": 18}, "structure": {"method": "A learned potential's quench, relaxed in r²SCAN by VASP.", "cubic_cell_side_angstrom": 10.255, "positions_angstrom": {"Ni": [[8.9, 3.94, 6.73], [10.02, 6.84, 0.89], [9.57, 10.02, 0.09], [0.6, 10.01, 8.13], [5.44, 9.94, 7.19], [4.74, 8.35, 3.58], [4.18, 6.79, 9.45], [6.39, 7.97, 8.39], [5.22, 1.78, 5.1], [5.46, 4.16, 4.08], [4.27, 6.74, 1.81], [2.1, 7.89, 8.06], [4.55, 9.33, 9.75], [7.33, 2.68, 4.87], [7.7, 6.2, 6.95], [9.96, 5.72, 5.06], [6.25, 7.01, 0.52], [1.12, 3.76, 6.2], [2.11, 7.2, 0.19], [1.92, 6.22, 2.29], [8.15, 1.32, 1.69], [7.94, 9.98, 8.22], [6.07, 4.03, 6.68], [9.94, 7.64, 7.36], [2.24, 8.03, 3.86], [7.87, 3.72, 2.7], [3.65, 4.24, 5.84], [3.02, 10.15, 7.7], [3.54, 2.76, 3.65], [1.78, 3.27, 1.78], [10.2, 7.24, 3.3], [5.62, 4.9, 9.72], [9.45, 5.71, 8.99], [0.4, 0.86, 1.92], [3.8, 4.03, 8.35], [8.08, 5.31, 0.85], [5.25, 0.72, 1.1], [4.3, 0.49, 3.18], [8.01, 7.83, 1.94], [2.03, 5.56, 8.42], [3.33, 4.96, 0.44], [4.29, 6.2, 7.09], [1.01, 1.59, 9.95], [9.7, 3.37, 4.52], [1.35, 1.86, 3.88], [7.11, 9.56, 0.34], [7.68, 5.01, 4.83], [6.06, 7.9, 5.73], [0.89, 8.77, 1.71], [8.51, 7.88, 9.58], [6.35, 6.58, 3.46], [7.18, 0.07, 5.48], [2.09, 9.69, 9.96], [6.77, 9.88, 3.0], [3.64, 1.52, 9.57], [2.75, 1.06, 1.43], [8.94, 1.04, 3.96], [9.31, 3.15, 0.37], [1.82, 4.59, 4.07], [7.05, 1.87, 7.16], [2.97, 0.28, 5.2], [10.16, 4.87, 2.51], [1.96, 6.41, 5.94], [2.05, 2.13, 7.84], [7.73, 3.87, 8.78], [6.63, 2.83, 0.51], [9.45, 1.73, 8.16], [4.42, 1.91, 7.26], [9.41, 9.78, 6.15], [4.31, 2.91, 1.32], [1.35, 8.9, 6.03], [6.07, 2.16, 2.85], [3.85, 6.18, 4.3], [3.65, 8.29, 5.85], [0.9, 4.96, 0.29], [8.29, 8.17, 4.5], [0.35, 3.71, 8.56], [0.28, 9.52, 4.03], [0.78, 1.18, 6.09], [5.75, 4.78, 1.82], [6.0, 0.98, 9.13], [3.32, 8.91, 1.63]], "P": [[4.25, 8.26, 7.91], [8.4, 5.99, 3.05], [2.22, 3.36, 9.73], [7.91, 8.39, 6.72], [0.25, 5.53, 7.12], [8.93, 1.77, 6.02], [5.14, 9.87, 5.0], [5.68, 3.03, 8.66], [8.08, 1.38, 9.78], [0.41, 8.24, 9.52], [9.87, 2.73, 2.49], [2.73, 2.35, 5.72], [5.5, 8.74, 1.57], [3.6, 4.71, 2.65], [5.71, 5.79, 5.49], [7.32, 6.05, 9.11], [9.01, 9.63, 2.42], [2.15, 10.12, 3.13]]}}, "density": {"method": "The volume that VASP's r²SCAN gave after the learned potential's quench.", "known_error": "Against 31 measured amorphous metals it was 3% high on average, and its root-mean-square error in a change was 9%.", "g_per_cm3": 8.27}}